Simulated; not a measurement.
{"formula": "Ca2InOsO6", "space_group": "P2_1/c", "property": "orbital make-up of the electronic states", "method": {"name": "r²SCAN, with Löwdin's projections of the states", "program": "our DFT code", "known_error": "In our tests on 61 crystals, our DFT code and VASP agreed within 0.05 eV on a centre and 1 point on a share nine times in ten, but another choice of orbitals often changes a share by 10 to 60% of itself, and typically moves a centre by 0.1 eV, or by 0.3 for an early metal's d and 0.7 for a metal's p."}, "notes": ["Our DFT code projects the states on free atoms' orbitals, made orthogonal by Löwdin's method, and our own script averages over energy, so counts and shares are approximate.", "A shell's centre is the mean energy of the middle 80% of its filled states, over all its element's atoms, and its marks are the means around their 10% and 90% points. Its count includes its share of the bonds, so a formally empty shell has one too.", "What a shell has below the lowest energy that is counted, as in the 2s bands of N, O and F, is left out, so its count can be short.", "Energies are from the valence-band top, and states are counted down to −12 eV, or −17 for In 5s. A shell may have gaps between its marks, so its centre is a mean and needn't be a level. Weight in a distant band can pull a mark far out, and the centre too.", "The shares of the highest filled and the lowest empty state are means over any states that are degenerate with them. Those within 0.3 eV can differ, since a flatter band nearby can outweigh that state.", "The rest of the states lies in shells that aren't named, such as most elements' outer s, or in no orbital, as between the atoms. Most metals' empty p shells aren't projected on, so their neighbours' counts and shares take in part of that weight.", "The empty d shell of Ca is projected on for the shares, and not for the counts.", "The d shell of Ca is wide enough to take in part of the neighbours' states, so its weight in the filled states can be too high.", "These states are calculated without spin–orbit coupling, which would split In 5p and Os 5d.", "The remaining notes are on the crystal's structure and ground state.", "With spin–orbit coupling a gap in r²SCAN is usually too narrow, so it needn't be nearer the real one than the gap without.", "The magnetic orders were compared without spin–orbit coupling, which is strong on Os, and can change which is lowest.", "r²SCAN can choose the wrong magnetic order, or give one to a crystal that really has none."], "caution": "The crystal's structure or ground state is in some doubt; see the notes after the results.", "values": {"filled_shells": {"In 5s": {"electrons_per_atom": 0.5, "centre_eV": -6.8, "lower_mark_eV": -7.8, "upper_mark_eV": -3.2}, "In 5p": {"electrons_per_atom": 0.7, "centre_eV": -4.95, "lower_mark_eV": -6.6, "upper_mark_eV": -2.4}, "Os 5d": {"electrons_per_atom": 5.2, "centre_eV": -4.43, "lower_mark_eV": -6.7, "upper_mark_eV": -0.3}, "O 2p": {"electrons_per_atom": 5.1, "centre_eV": -3.54, "lower_mark_eV": -6.3, "upper_mark_eV": -1.8}}, "shares_within_0.3_eV_of_the_valence_band_top_percent": {"O 2p": 48, "Os 5d": 46, "Ca 3d": 2, "In 5p": 1, "the rest": 3}, "shares_within_0.3_eV_of_the_conduction_band_bottom_percent": {"Os 5d": 65, "O 2p": 25, "In 5s": 3, "Ca 3d": 3, "In 5p": 1, "the rest": 4}, "shares_of_the_highest_filled_state_percent": {"O 2p": 52, "Os 5d": 44, "Ca 3d": 2, "In 5s": 1, "the rest": 2}, "shares_of_the_lowest_empty_state_percent": {"Os 5d": 62, "O 2p": 20, "In 5s": 11, "Ca 3d": 2, "the rest": 6}}, "structure": {"cell": {"a": 5.476, "b": 5.691, "c": 9.564, "beta": 124.81}, "sites": [["Ca", "4e", 0.2646, 0.0584, 0.7487], ["In", "2a", 0, 0, 0], ["Os", "2d", 0.5, 0, 0.5], ["O", "4e", 0.1559, 0.0402, 0.2623], ["O", "4e", 0.2607, 0.6887, 0.0523], ["O", "4e", 0.376, 0.2128, 0.0588]], "relaxed_in": "r²SCAN", "starting_structure": "a calculated one from the Materials Project"}, "ground_state": {"method": "r²SCAN", "program": "our DFT code", "energy_above_hull_meV_per_atom": 0, "magnetic_order": "antiferromagnetic"}, "notes_on_the_results": {"notes": ["The remaining notes are on the crystal's structure and ground state.", "The ground state's band edges weren't searched for again with spin–orbit coupling, so its gap with that may be too wide.", "Without a U, the gap in r²SCAN of a compound with moments on an open d shell can be several times too narrow."]}, "run_times": {"this_property": ["Our DFT code, r²SCAN single point with density of states, 2 runs (40 atoms, 4×4×4 k-mesh, 7×7×7 k-mesh for the density of states, spin-polarised): 11 min each on 16 vCPUs (AMD EPYC).", "Of these, the runs added for the analysis of the shells (methods run: r²SCAN) used 2.9 vCPU-hours.", "Of these, the runs added for the analysis of the band edges (methods run: r²SCAN) used 2.8 vCPU-hours.", "A calculation may also rest on runs that weren't added for it."]}}